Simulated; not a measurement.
{"formula": "LiBa2B5O10", "space_group": "P2_1/m", "property": "effective masses", "method": {"name": "r²SCAN without spin–orbit coupling or phonons, as the bare bands' conductivity masses, averaged over each edge's carriers at 300 K", "program": "The DFT code and BoltzTraP2 26.3.1", "known_error": "We have no test on bands as narrow as its holes', whose masses depend strongly on the functional, and whose real carriers often hop as small polarons, while in our tests the electrons' masses of 12 semiconductors were 8% off HSE06's."}, "notes": ["A carrier's mass is the harmonic mean over directions.", "The distance to the next band is the least at one k-point, among the states within 0.1 eV of the edge.", "Coordinates of k are in the reciprocal axes of the conventional cell.", "The remaining notes are on the crystal's structure and ground state.", "The gap in r²SCAN is typically 20 to 30% too narrow, by our tests."], "structure": {"cell": {"a": 4.416, "b": 14.581, "c": 6.719, "beta": 104.31}, "sites": [["Li", "2e", 0.0125, 0.25, 0.0229], ["Ba", "4f", 0.3338, 0.5885, 0.6966], ["B", "2e", 0.2334, 0.25, 0.4974], ["B", "4f", 0.0484, 0.5796, 0.1779], ["B", "4f", 0.44, 0.1637, 0.8239], ["O", "2e", 0.0529, 0.25, 0.3053], ["O", "2e", 0.3775, 0.25, 0.9167], ["O", "4f", 0.1715, 0.5131, 0.3096], ["O", "4f", 0.2201, 0.6454, 0.1052], ["O", "4f", 0.2779, 0.0868, 0.8973], ["O", "4f", 0.3319, 0.1678, 0.5974]], "relaxed_in": "r²SCAN", "starting_structure": "a calculated one from the Materials Project"}, "values": {"electron_mass_mₑ": 0.84, "electron_masses_by_direction_mₑ": {"at 6° from a": 0.59, "at 6° from the normal to the ab plane": 0.99, "along b": 1.1}, "electron_density_of_states_mass_mₑ": 0.82, "effective_density_of_conduction_states_at_300_K_per_cm3": 1.9e+19, "conduction_bottom_at": "Γ", "distance_to_the_next_conduction_band_eV": 0.07, "hole_mass_mₑ": 5.0, "hole_masses_by_direction_mₑ": {"along b": 3.3, "at 5° from a": 4.5, "at 5° from the normal to the ab plane": 16}, "hole_density_of_states_mass_mₑ": 6.7, "effective_density_of_valence_states_at_300_K_per_cm3": 4.3e+20, "valence_top_at": "near k = (0.41, 0, −0.16)", "distance_to_the_next_valence_band_eV": 0.0}, "ground_state": {"method": "r²SCAN", "program": "dft", "energy_above_hull_meV_per_atom": 0, "magnetic_order": "none"}, "run_times": {"this_property": ["r²SCAN single point with band energies, 6 runs (36 atoms, 24 k-points): from 12 s (bands at 21 k-points) to 38 s (bands at 280 k-points) on 16 vCPUs (AMD EPYC), summing to 2.8 min.", "r²SCAN single point with band energies (36 atoms, 24 k-points, bands at 1 k-point): 18 s on 4 vCPUs (AMD EPYC).", "BoltzTraP2, band interpolation and Boltzmann transport (36 atoms, 9 bands, 562 irreducible k-points): 18 s on 4 vCPUs (AMD EPYC).", "Together these used 48 vCPU-minutes."]}}